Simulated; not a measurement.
{"formula": "CsPb2MnCl8", "space_group": "P-1", "property": "electric field gradients and quadrupole couplings", "method": {"name": "r²SCAN+U+rVV10 (U = 1.7 eV on Mn)", "program": "dft", "known_error": "In our tests on 74 crystals, none a known magnet or with a U, 83 quadrupole couplings lay typically 10% from the measured ones, but small ones can be far off, and in four salts with nearly degenerate d orbitals Fe's Mössbauer splittings were mostly 1.6 to 3 times too large."}, "notes": ["The gradients are for atoms at rest. Vzz is the tensor's principal value of largest size. A coupling is the size of eQVzz/h, for the isotope's tabulated quadrupole moment Q (Stone, IAEA, INDC(NDS)-0833, 2021). A site's number counts its element's sites in the structure's order.", "Spin–orbit coupling is left out, which can move the gradients at and beside Pb. In our tests it moved some heavy elements' by next to nothing, and Bi's in Bi₂Se₃ by over half.", "We haven't compared a gradient at Pb with measurement, so the known error doesn't cover it.", "The gradients are those of the magnetic state, whose order, uneven filling of the orbitals or slight distortion can give a site a gradient or an asymmetry that the structure's symmetry forbids. Where it makes a site's atoms differ, the largest is given. An NQR line leaves out the hyperfine field of that order, which would split it.", "The remaining notes are on the crystal's structure and ground state.", "In our tests on five chlorides and bromides, the gap in r²SCAN with a U was up to 1.5 eV too narrow.", "r²SCAN+U+rVV10 can choose the wrong magnetic order, or give one to a crystal that really has none."], "caution": "Some of these results are doubtful; see the notes after them.", "structure": {"cell": {"a": 6.544, "b": 6.564, "c": 8.525, "alpha": 110.08, "beta": 89.42, "gamma": 91.87}, "sites": [["Cs", "1a", 0, 0, 0], ["Pb", "2i", 0.4567, 0.4471, 0.7397], ["Mn", "1g", 0, 0.5, 0.5], ["Cl", "2i", 0.0379, 0.4129, 0.7765], ["Cl", "2i", 0.2439, 0.2487, 0.3791], ["Cl", "2i", 0.2507, 0.7695, 0.5997], ["Cl", "2i", 0.4858, 0.7779, 0.041]], "relaxed_in": "r²SCAN+U+rVV10 (U = 1.7 eV on Mn)", "starting_structure": "a calculated one from the Alexandria database"}, "values": {"sites": {"Cs": {"Vzz_1e21_V_per_m2": -2.24, "asymmetry": 0.96, "isotope": "133Cs", "quadrupole_coupling_size_MHz": 0.185, "highest_NQR_line_MHz": 0.036}, "Pb": {"Vzz_1e21_V_per_m2": -11.8, "asymmetry": 0.72}, "Mn": {"Vzz_1e21_V_per_m2": -2.63, "asymmetry": 0.17, "isotope": "55Mn", "quadrupole_coupling_size_MHz": 21.0, "highest_NQR_line_MHz": 6.26}, "Cl1": {"Vzz_1e21_V_per_m2": -7.23, "asymmetry": 0.74, "Vzz_axis": "at 85° to its shortest bond (to Mn)", "isotope": "35Cl", "quadrupole_coupling_size_MHz": 14.3, "highest_NQR_line_MHz": 7.76}, "Cl2": {"Vzz_1e21_V_per_m2": 13.1, "asymmetry": 0.14, "Vzz_axis": "towards a neighbouring Mn", "isotope": "35Cl", "quadrupole_coupling_size_MHz": 25.9, "highest_NQR_line_MHz": 13.0}, "Cl3": {"Vzz_1e21_V_per_m2": 13.0, "asymmetry": 0.26, "Vzz_axis": "towards a neighbouring Mn", "isotope": "35Cl", "quadrupole_coupling_size_MHz": 25.7, "highest_NQR_line_MHz": 13.0}, "Cl4": {"Vzz_1e21_V_per_m2": 6.95, "asymmetry": 0.64, "Vzz_axis": "at 27° to its shortest bond (to Pb)", "isotope": "35Cl", "quadrupole_coupling_size_MHz": 13.7, "highest_NQR_line_MHz": 7.32}}}, "ground_state": {"method": "r²SCAN+U+rVV10", "program": "dft", "energy_above_hull_meV_per_atom": 40, "magnetic_order": "antiferromagnetic"}, "notes_on_the_results": {"notes": ["By Löwdin's projections, Cl1's p orbital along the axis of Vzz holds 1.91 electrons, and the two across it 1.80 each on average; Cl2's p orbital along the axis of Vzz holds 1.68 electrons, and the two across it 1.87 each on average; Cl3's p orbital along the axis of Vzz holds 1.69 electrons, and the two across it 1.88 each on average. These counts move charge from anions to cations, so they compare only between sites with like neighbours, and to about 0.03 electron. In our tests an imbalance of under 0.2 electron followed the gradient poorly.", "Where the asymmetry is near 1, Vzz's sign and axis say little.", "The remaining notes are on the crystal's structure and ground state.", "The electrons with a U may settle in several states, and this is the lowest that a search found in this cell."]}, "run_times": {"this_property": ["r²SCAN+U+rVV10 single point with electric field gradients (24 atoms, 60 k-points, spin-polarised): 2.6 min on 16 vCPUs (Intel Xeon).", "r²SCAN+U+rVV10 single point (24 atoms, 60 k-points, spin-polarised): 2.4 min on 16 vCPUs (Intel Xeon).", "Together these used 81 vCPU-minutes."]}}